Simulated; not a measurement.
{"formula": "LiLaEuS3", "space_group": "C2/m", "property": "band gap", "method": {"name": "HSE06, without phonons or spin–orbit coupling", "program": "our DFT code", "known_error": "In our tests on three rock-salt chalcogenides of divalent europium, HSE06's gap was 1 to 1.5 eV narrower than the measured one, and we have no test on its other compounds."}, "notes": ["Whether the gap is direct is judged in the zone of the magnetic cell, which is twice as large as the crystal's primitive cell and folds its bands.", "With divalent europium this gap depends on the code: VASP's is usually about 0.3 eV narrower than our DFT code's.", "HSE06 with spin–orbit coupling isn't set up here for magnets.", "The remaining notes are on the crystal's structure and ground state.", "r²SCAN can make the volume of a compound of divalent Eu 5% too small.", "r²SCAN can choose the wrong magnetic order in a metal."], "caution": "The crystal's structure or ground state is in some doubt; see the notes after the results.", "structure": {"cell": {"a": 17.512, "b": 4.043, "c": 8.347, "beta": 104.33}, "sites": [["Li", "4i", 0.0066, 0, 0.3023], ["La", "4i", 0.3333, 0, 0.3992], ["Eu", "4i", 0.3694, 0, 0.9327], ["S", "2a", 0, 0, 0], ["S", "2d", 0, 0.5, 0.5], ["S", "4i", 0.1637, 0, 0.3477], ["S", "4i", 0.1763, 0, 0.8414]], "relaxed_in": "r²SCAN", "starting_structure": "a calculated one from the Open Quantum Materials Database"}, "values": {"band_gap_eV": 0.89, "gap_type": "indirect, but nearly direct", "least_direct_gap_eV": 0.91, "band_gap_with_spin_orbit_eV": null}, "ground_state": {"method": "r²SCAN", "program": "our DFT code", "energy_above_hull_meV_per_atom": 50, "band_gap_eV": 0.0, "magnetic_order": "antiferromagnetic", "kind_of_order_is_decided_in_this_method": false}, "notes_on_the_results": {"notes": ["The structure was relaxed as a metal's, since r²SCAN leaves it no gap.", "The remaining notes are on the crystal's structure and ground state.", "The magnetic order is undecided, since the lowest states are too close to rank with confidence.", "r²SCAN puts europium's filled 4f states too high, which often closes a gap. In that functional the crystal's electrons nearly fill whole bands, so the real one may well be a semiconductor."]}, "run_times": {"this_property": ["Our DFT code, HSE06 single point with band energies, 2 runs (24 atoms, 24 k-points, bands at 5 k-points, spin-polarised): 68 to 93 s each on 32 vCPUs (Intel Xeon).", "Our DFT code, PBEsol+U single point (24 atoms, 12 k-points, spin-polarised): 17 s on 4 vCPUs (Intel Xeon).", "Our DFT code, HSE06 single point (24 atoms, 24 k-points, spin-polarised): 41 s on 32 vCPUs (Intel Xeon).", "Together these used 1.8 vCPU-hours."]}}